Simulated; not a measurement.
{"formula": "La6P3OS2", "space_group": "C2/m", "property": "plasma frequency and Fermi velocity", "method": {"name": "r²SCAN+rVV10", "program": "The DFT code and BoltzTraP2 26.3.1", "known_error": "In our tests on 28 metals, its plasma frequencies missed the measured ones by 13% in the median and were mostly too high, most of all in the magnets Fe and FeSn, at 1.7 and 2.6 times the measured."}, "notes": ["BoltzTraP2 interpolated the bands from 4483 irreducible k-points. The sums over the Fermi surface are at 300 K, without spin–orbit coupling. The plasma frequency is Drude's, unscreened. All electrons are taken to have one mean free path λ, which isn't calculated. Correlations that make electrons heavier are left out."], "values": {"plasma_frequency_eV": 3.64, "rms_fermi_velocity_1e5_m_per_s": 6.09, "resistivity_times_mean_free_path_1e-16_ohm_m2": 23.7, "lowest_plasma_frequency_eV": 3.32, "highest_plasma_frequency_eV": 3.96, "resistivity_times_mean_free_path_along_best_axis_1e-16_ohm_m2": 20.8, "resistivity_times_mean_free_path_along_worst_axis_1e-16_ohm_m2": 26.6}, "structure": {"cell": {"a": 17.93, "b": 4.153, "c": 8.245, "beta": 102.53}, "sites": [["La", "4i", 0.1579, 0, 0.5766], ["La", "4i", 0.1659, 0, 0.0868], ["La", "4i", 0.4979, 0, 0.7323], ["P", "2a", 0, 0, 0], ["P", "4i", 0.331, 0, 0.6638], ["O", "2c", 0, 0, 0.5], ["S", "4i", 0.3352, 0, 0.1678]], "relaxed_in": "r²SCAN+rVV10", "starting_structure": "a calculated one from the Alexandria database"}, "ground_state": {"method": "r²SCAN+rVV10", "program": "dft", "energy_above_hull_meV_per_atom": 80, "magnetic_order": "none"}, "notes_on_the_results": {"notes": ["The plasma frequency is 3.96 eV at 6° from [10−1], 3.60 at 28° from the normal to the ab plane and 3.32 along b, with a root mean square of 3.64. On their own k-mesh, these sums have 0.34 states per eV and atom at the Fermi level.", "The resistivity times λ is 20.8 × 10⁻¹⁶ Ω m² at 15° from [10−1], 24.3 at 27° from [101] and 26.6 along b, with a harmonic mean of 23.7."]}, "run_times": {"this_property": ["r²SCAN+rVV10 single point with band energies, 11 runs (12 atoms, 160 k-points): from 17 s (bands at 82 k-points) to 68 s (bands at 1,494 k-points) on 16 vCPUs, summing to 6.8 min.", "BoltzTraP2, band interpolation and Boltzmann transport, 4 runs (12 atoms): from 4 s (4 bands, 82 irreducible k-points) to 11 s (5 bands, 1,453 irreducible k-points) on 4 vCPUs (Intel Xeon), summing to 25 s.", "BoltzTraP2, band interpolation and Boltzmann transport (12 atoms, 5 bands, 4,483 irreducible k-points): 43 s on 32 vCPUs (AMD EPYC).", "Together these used 2.2 vCPU-hours."]}}